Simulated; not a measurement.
{"formula": "CrAg3Au12", "space_group": "P4/mmm", "property": "plasma frequency and Fermi velocity", "method": {"name": "r²SCAN", "program": "The DFT code and BoltzTraP2 26.3.1", "known_error": "In our tests on 28 metals, its plasma frequencies missed the measured ones by 13% in the median and were mostly too high, most of all in the magnets Fe and FeSn, at 1.7 and 2.6 times the measured."}, "notes": ["BoltzTraP2 interpolated the bands from 3174 irreducible k-points. The sums over the Fermi surface are at 300 K, without spin–orbit coupling. The plasma frequency is Drude's, unscreened. All electrons are taken to have one mean free path λ, which isn't calculated. Correlations that make electrons heavier are left out.", "These are the figures of the magnetic order that is given, and can change much with that order.", "The remaining notes are on the crystal's structure and ground state.", "r²SCAN puts the magnetic metals Cr, Fe and Co too low in energy beside many of their compounds, so one that has been made can seem unstable, most of all where that element is among its competing phases.", "r²SCAN can give a metal moments that are too large, or that the real one lacks, and can choose the wrong order."], "caution": "The crystal's structure or ground state is in some doubt; see the notes after the results.", "values": {"plasma_frequency_eV": 6.46, "rms_fermi_velocity_1e5_m_per_s": 9.73, "resistivity_times_mean_free_path_1e-16_ohm_m2": 12.2, "lowest_plasma_frequency_eV": 6.36, "highest_plasma_frequency_eV": 6.51, "resistivity_times_mean_free_path_along_best_axis_1e-16_ohm_m2": 12.1, "resistivity_times_mean_free_path_along_worst_axis_1e-16_ohm_m2": 12.2, "spin_polarisation_of_current_percent": 0}, "structure": {"cell": {"a": 4.11, "c": 16.427}, "sites": [["Cr", "1a", 0, 0, 0], ["Ag", "1b", 0, 0, 0.5], ["Ag", "2g", 0, 0, 0.249], ["Au", "1c", 0.5, 0.5, 0], ["Au", "1d", 0.5, 0.5, 0.5], ["Au", "2h", 0.5, 0.5, 0.2485], ["Au", "4i", 0, 0.5, 0.1222], ["Au", "4i", 0, 0.5, 0.3743]], "relaxed_in": "r²SCAN", "starting_structure": "a calculated one from the Alexandria database"}, "ground_state": {"method": "r²SCAN", "program": "dft", "energy_above_hull_meV_per_atom": 7, "magnetic_order": "ferromagnetic", "kind_of_order_is_decided_in_this_method": false}, "notes_on_the_results": {"notes": ["The plasma frequency is 6.51 eV in the ab plane and 6.36 along c, with a root mean square of 6.46.", "The resistivity times λ is 12.1 × 10⁻¹⁶ Ω m² in the ab plane and 12.2 along c, with a harmonic mean of 12.2.", "The mean plasma frequency is 4.57 eV for the majority spin and 4.57 eV for the minority spin, which add in squares. In these sums the two spins have 0.14 and 0.15 states per eV and atom, with root-mean-square velocities of 9.83 and 9.63 × 10⁵ m/s. With one relaxation time, the current's spin polarisation is 0%.", "The remaining notes are on the crystal's structure and ground state.", "The magnetic order is undecided, since the lowest states are too close to rank with confidence."]}, "run_times": {"this_property": ["r²SCAN single point with band energies, 33 runs (16 atoms, 784 k-points, spin-polarised): from 65 s (bands at 40 k-points) to 4.3 min (bands at 245 k-points) on 16 vCPUs, summing to 75 min.", "BoltzTraP2, band interpolation and Boltzmann transport, 5 runs (16 atoms, 23 bands): from 25 s (198 irreducible k-points) to 35 s (507 irreducible k-points) on 4 vCPUs (AMD EPYC), summing to 2.5 min.", "BoltzTraP2, band interpolation and Boltzmann transport (16 atoms, 23 bands, 3,174 irreducible k-points): 82 s on 32 vCPUs (AMD EPYC).", "Together these used 21 vCPU-hours."]}}